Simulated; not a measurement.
{"formula": "LaSbTe", "space_group": "P4/nmm", "property": "electron–phonon coupling and superconductivity", "method": {"name": "Harmonic phonons and their coupling to the electrons by linear response in PBEsol, with spin–orbit coupling, and then the isotropic Eliashberg equations, with an assumed μ* of 0.13, the conventional value (arXiv:cond-mat/9604124), which we take at the phonons' root mean square energy", "program": "dft", "known_error": "In our tests on 11 heavy superconductors it gave 0.4 to 3.4 times the measured transition temperatures, and typically 0.8 times."}, "notes": ["The mesh of phonons stands for a supercell 12 Å wide. The electrons' smearing of 0.4 eV, with which the phonons were calculated, can hide a weak charge-density wave. For the sums over the Fermi surface, the phonons and their coupling were interpolated onto a much denser mesh.", "A transition temperature of zero means that none was found down to 0.1 K.", "Our own script gets the gap at 0 K, which is Δ and not 2Δ, from the isotropic transition by Mitrović's fit, the coherence length from that gap, and the penetration depth from λ and the plasma energy, as means over directions for a crystal without defects.", "It's in PBEsol since we don't run r²SCAN's linear response with spin–orbit coupling."], "caution": "Some of these results are doubtful; see the notes after them.", "structure": {"origin_choice": 2, "cell": {"a": 4.397, "c": 9.637}, "sites": [["La", "2c", 0.25, 0.25, 0.2773], ["Sb", "2a", 0.75, 0.25, 0], ["Te", "2c", 0.25, 0.25, 0.6274]], "relaxed_in": "r²SCAN+rVV10", "starting_structure": "a calculated one from the Materials Project"}, "values": {"electron_phonon_coupling_lambda": 0.38, "lambda_by_the_element_that_moves": {"La": 0.09, "Sb": 0.18, "Te": 0.11}, "three_lowest_branches_share_of_lambda_percent": 16, "most_strongly_coupled_share_of_the_zone_that_gives_half_of_lambda_percent": 27, "superconducting_temperature_K": 0.13, "superconducting_temperature_at_other_mu_star_K": {"0.10": 0.35, "0.16": 0}, "superconducting_temperature_anisotropic_K": 0.79, "superconducting_temperature_by_mcmillans_formula_K": 0.15, "superconducting_temperature_by_allen_and_dynes_formula_K": 0.16, "superconducting_gap_meV": 0.02, "london_penetration_depth_nm": 54, "coherence_length_nm": 6500, "sommerfeld_coefficient_with_phonon_enhancement_mJ_per_K2_per_mol_of_formula_units": 2.7, "states_of_both_spins_at_fermi_level_per_eV_per_atom": 0.27, "plasma_energy_eV": 4.3, "root_mean_square_fermi_speed_1e6_m_per_s": 0.88, "coupling_weighted_logarithmic_mean_phonon_energy_meV": 10, "coupling_weighted_root_mean_square_phonon_energy_meV": 12, "lambda_times_mean_square_phonon_energy_meV2": 51, "phonon_energy_below_which_half_of_lambda_lies_meV": 11, "highest_phonon_energy_meV": 18}, "ground_state": {"method": "r²SCAN+rVV10", "program": "dft", "energy_above_hull_meV_per_atom": 0, "magnetic_order": "none"}, "notes_on_the_results": {"notes": ["A separate calculation in r²SCAN, without spin–orbit coupling, found an imaginary harmonic phonon, of 5.0i meV. So the crystal may distort, or its softest phonons may depend much on the method or the meshes, and these values may be well off.", "The values aren't for the structure given, but for the one to which it relaxes again in PBEsol without dispersion forces or spin–orbit coupling, where its volume is 3.4% smaller.", "The anisotropic transition temperature is from equations that let the gap vary over the Fermi surface, and follow the density of states away from the Fermi level. At a quarter of that temperature, the middle 90% of the states at the Fermi level have gaps of 0.003 to 0.138 meV, a spread of 178% of their mean. With a transition under 1 K, that spread is unsure, and isn't among the values.", "With an eighth of the points on the mesh for the Fermi surface, λ comes out 2% lower, and the transition within 0.1 K. The full mesh's density of states is within 3% of the converged one. The phonons' own mesh wasn't refined. At q = (0, 0, 0.5), q = (0.5, 0, 0.5) and q = (0.5, 0.5, 0.5) in the reciprocal axes of the cell that is given, where a distortion would double the primitive cell, the phonons are merely interpolated, so an instability there could be missed.", "A run warned that the anisotropic equations gave gaps of both signs. An assumed μ* can then stand for too little repulsion, so their transition temperature may be too high.", "The anisotropic transition temperature is over three times the isotropic one. It and the gaps' spread may rest on the coupling between a few states, which the mesh may not resolve."]}, "run_times": {"this_property": ["PBEsol single point, 2 runs (6 atoms): 6 s (64 k-points) and 9 s (486 k-points) on 4 vCPUs (AMD EPYC).", "PBEsol relaxation (6 atoms, 196 k-points, 5 steps): 13 s on 4 vCPUs (AMD EPYC).", "PBEsol+SOC DFPT electron–phonon coupling with its ground state, Boltzmann resistivity and Eliashberg equations (6 atoms, 216 k-points, 8-point q-mesh, 4,096-point fine k- and q-mesh): 58 min on 60 vCPUs (Intel Xeon).", "Together these used 58 vCPU-hours."]}}